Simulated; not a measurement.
{"formula": "Sn2GeF8", "space_group": "C2/m", "property": "spin–orbit splittings at the band edges", "method": {"name": "r²SCAN with spin–orbit coupling", "program": "dft", "known_error": "In our tests on 11 semiconductors with no atom heavier than tellurium, r²SCAN's split-off energies were typically 5% under the measured ones (in Carrier and Wei, arXiv:cond-mat/0403409), while its gaps are usually too narrow, and its spin splittings have had only one test against measurement (Sakano et al., arXiv:1205.3005)."}, "notes": ["The bands, and so the gap, were made self-consistent with spin–orbit coupling, with no atom moved.", "The crystal has an inversion, which with time reversal keeps every level twofold, so no band's spins are split.", "Coordinates of k are in the reciprocal axes of the conventional cell.", "The remaining notes are on the crystal's structure and ground state.", "The gap of a halide in r²SCAN+rVV10 is typically 25 to 35% too narrow, by our tests."], "values": {"r²SCAN_gap_without_the_coupling_eV": 4.18, "r²SCAN_gap_with_the_coupling_eV": 4.16, "valence_top_at": "near k = (0.29, 0.43, −0.29)", "conduction_bottom_at": "near k = (0, 0.58, 0)", "valence_spin_splitting_meV": 0, "valence_spin_splitting_coefficient_α_eV_Å": 0, "conduction_spin_splitting_meV": 0, "conduction_spin_splitting_coefficient_α_eV_Å": 0}, "structure": {"cell": {"a": 9.406, "b": 7.13, "c": 5.32, "beta": 105.67}, "sites": [["Sn", "4i", 0.355, 0, 0.7097], ["Ge", "2a", 0, 0, 0], ["F", "4i", 0.1148, 0, 0.7795], ["F", "4i", 0.3999, 0, 0.1167], ["F", "8j", 0.1152, 0.1785, 0.1966]], "relaxed_in": "r²SCAN+rVV10", "starting_structure": "a calculated one from the Alexandria database"}, "ground_state": {"method": "r²SCAN+rVV10", "program": "dft", "energy_above_hull_meV_per_atom": 24, "magnetic_order": "none"}, "notes_on_the_results": {"notes": ["Without the coupling, neither edge is a threefold level that lies clear of the other bands, so no split-off energy is given."]}, "run_times": {"this_property": ["r²SCAN single point, 2 runs (11 atoms): 7 s (60 k-points) and 10 s (245 k-points) on 4 vCPUs (AMD EPYC).", "r²SCAN single point with band energies (11 atoms, 60 k-points, bands at 119 k-points): 7 s on 16 vCPUs (AMD EPYC).", "r²SCAN single point with band energies, 2 runs (11 atoms, 60 k-points): 11 s (bands at 68 k-points) and 11 s (bands at 53 k-points) on 4 vCPUs (AMD EPYC).", "r²SCAN+SOC single point with band energies (11 atoms, 60 k-points, with a search for the band edges over many further k-points): 10 s on 16 vCPUs (AMD EPYC).", "Together these used 7.1 vCPU-minutes."]}}